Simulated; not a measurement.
{"material": "amorphous Sb₁₅Se₅₄S₃₁", "family": "selector and phase-change alloys", "design": {"base": "Se", "second": "Sb", "second_percent": 15, "third": "S", "third_percent": 31, "fourth": null, "fourth_percent": 0}, "nominal_atomic_percent": {"S": 31.0, "Sb": 15.0, "Se": 54.0}, "method": "A learned potential (a NEP) made 4 melts of about 100 atoms at 1400 K. The DFT code then cooled them on r²SCAN+rVV10's own forces, from 1200 to 300 K at 14 K/ps under 0.3 GPa, at Γ, with large-core PAW datasets, a cutoff of 300 eV, a smearing of 0.15 eV, steps of 7 fs and a loose convergence of the electrons. It then relaxed the atoms and the volume at 0 K, with its usual datasets. The load was chosen to bring six trial glasses near their measured densities when a learned potential cooled them. So fast a quench leaves more disorder than a real glass has, and the composition may really crystallise or unmix. The DFT code calculated the cells in r²SCAN+rVV10 at Γ, without spin. A cell counts as relaxed if no force is over 0.15 eV/Å. A learned potential proposes how the ions follow a strain or a field, and directions in which it slides are pinned. That can leave one cell's modulus a fifth too high. The moduli are Voigt's averages, an upper bound. Neighbours are counted within 0.4 Å of the sum of their covalent radii but not across four-membered rings, and their means are over the atoms. The mean bond length averages each kind of bond's median. The formation energy is from the elements' crystals, in the same build and at the same cutoff but on their own k-meshes, with no correction. The electrons' responses are plain r²SCAN's. ε∞ and the Born charges are by perturbation theory, on a shifted 2×2×2 mesh. The spectrum is the DFT code's, of independent electrons on a 2×2×2 mesh, with the empty bands raised by HSE06's shift. Tauc's line is fitted where α is 100,000 to 400,000 per cm. The index is at 1550 nm, from that spectrum alone. The index leaves out the defects' absorption, below the Tauc gap or under 0.25 eV in r²SCAN. From that cut up to the foot of the range of Tauc's fit, or to 0.2 eV above the cut if that is higher, ε₂ is capped by a curve of Tauc's form, (1 − cut/E)², which is scaled to meet the spectrum there, so that ε₂ falls to zero with no step. That shape is a choice. The index's standard error holds the cut and the cap still. A nearly gapless cell's index can be a fifth from the others'. In plain r²SCAN the mean gap of the cells is 1.27 eV at Γ, but 1.16 eV on the spectrum's mesh, so a gap at Γ can overstate a cell's band gap.", "check_against_measurements": "None of these values has been checked against measurements.", "density_g_per_cm3": {"mean": 3.926, "standard_error": 0.024, "cells": 4}, "youngs_modulus_gpa": null, "refractive_index": {"mean": 2.616, "standard_error": 0.018, "cells": 4}, "static_dielectric_constant": {"mean": 9.865, "standard_error": 0.396, "cells": 4}, "tauc_gap_ev": {"mean": 1.626, "standard_error": 0.031, "cells": 4}, "mean_coordination": {"mean": 2.181, "standard_error": 0.013, "cells": 4}, "mean_bond_length_angstrom": {"mean": 2.39, "standard_error": 0.004, "cells": 4}, "formation_energy_ev_per_atom": {"mean": -0.003, "standard_error": 0.006, "cells": 4}, "reuss_lower_bound_on_youngs_modulus_gpa": null, "neighbours": {"S": {"S": {"number": 0.439, "median_distance_angstrom": 2.055}, "Sb": {"number": 0.634, "median_distance_angstrom": 2.487}, "Se": {"number": 0.951, "median_distance_angstrom": 2.219}}, "Sb": {"S": {"number": 1.3, "median_distance_angstrom": 2.487}, "Se": {"number": 1.817, "median_distance_angstrom": 2.613}}, "Se": {"S": {"number": 0.544, "median_distance_angstrom": 2.219}, "Sb": {"number": 0.507, "median_distance_angstrom": 2.613}, "Se": {"number": 0.958, "median_distance_angstrom": 2.361}}}, "spectrum": {"note": "Near and below the gap it includes the defect states that so fast a quench leaves. There one cell's transition can dominate, and so coarse a mesh can exaggerate it.", "photon_energy_ev": [0.6, 1.1, 1.6, 2.1, 2.6, 3.1, 3.6, 4.1, 4.6], "epsilon_2": [0.0, 0.019, 0.19, 1.175, 4.174, 6.617, 7.844, 8.317, 8.07]}, "each_cells_hse06_gap_between_levels_at_gamma_ev": [1.157, 2.014, 1.891, 2.061], "hse06_shift_of_the_spectrum_ev": 0.551, "each_cells_refractive_index": [2.624, 2.599, 2.662, 2.578], "notes_on_the_results": {"why_null": "Values of youngs_modulus_gpa and reuss_lower_bound_on_youngs_modulus_gpa that aren't known to be sound are left out.", "remarks": ["HSE06's highest filled and lowest empty levels at Γ may be a defect's.", "HSE06's shift is how much further apart it puts the six levels on each side of the gap, on average, than r²SCAN does.", "Tauc's line is fitted to the cells' mean r²SCAN spectrum of independent electrons, raised by HSE06's shift, where α is 100,000 to 400,000 cm⁻¹.", "The cells that have a spectrum have a mean density of 3.926 g/cm³.", "The index depends on the place and the shape of its cut. With a linear ramp from 0.2 eV below the cut to 0.2 eV above it, in place of the cap, it would be 2.620."]}, "run_times": ["melt and quench on a learned NEP in LAMMPS, and an anneal on PET-MAD-S 1.6, of which only 4 hot melts are used here, 6 runs (96 to 102 atoms): 1,268 to 1,361 s each on 4 vCPUs (AMD EPYC).", "r²SCAN+rVV10 dynamics in the DFT code, for one of a quench's four stages, 16 runs (96 to 102 atoms): 260 to 462 s each on one H100.", "r²SCAN+rVV10 relaxation, 4 runs (96 to 102 atoms): 148 to 284 s each on 8 vCPUs (AMD EPYC).", "r²SCAN optical spectrum and HSE06 levels in the DFT code, 4 runs (96 to 102 atoms): 200 to 488 s each on 16 vCPUs (Intel Xeon).", "r²SCAN+rVV10 elastic constants in the DFT code, with the ions' moves proposed by the learned potential PET-MAD-S 1.6, 4 runs (96 to 102 atoms): 234 to 353 s each on 16 vCPUs (AMD EPYC, Intel Xeon).", "r²SCAN response to a field in the DFT code, 4 runs (96 to 102 atoms): 17 to 20 s each on one H100.", "r²SCAN+rVV10 force constants in the DFT code, along moves proposed by the learned potential PET-MAD-S 1.6, 4 runs (96 to 102 atoms): 135 to 274 s each on 16 vCPUs (AMD EPYC, Intel Xeon)."]}